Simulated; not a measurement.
{"formula": "YCrGa5", "space_group": "P4/mmm", "property": "magnetic ground state among collinear orders", "method": {"name": "r²SCAN", "program": "dft", "known_error": "On metals of V to Ni other than oxides and halides in our tests, it told rightly whether a magnet has a net moment or is an antiferromagnet in 82 of 96, made strong magnets' net moments 14% too large on average, and gave moments to 13 of 22 that have no magnetic order. Its competing phases and elements may have used any of our builds. Put on one zero, their energies agreed within 0.13 meV per atom in nine of ten, but about one magnetic run in fifty ended in another state."}, "notes": ["The moments are spins alone, and a site's is that within a sphere whose radius is about 0.4 of its atom's shortest bond.", "Moments that are too large can reverse the polarisation's sign, as they do in iron.", "r²SCAN puts the magnetic metals Cr, Fe and Co too low in energy beside many of their compounds, so one that has been made can seem unstable, most of all where that element is among its competing phases.", "In our tests r²SCAN made most magnetic metals' net moments too large, a few by over half. A weak moment can be several times too large, and even a large one may not be real."], "caution": "Some of these results are doubtful; see the notes after them.", "structure": {"cell": {"a": 4.299, "c": 6.95}, "sites": [["Y", "1a", 0, 0, 0], ["Cr", "1b", 0, 0, 0.5], ["Ga", "1c", 0.5, 0.5, 0], ["Ga", "4i", 0, 0.5, 0.3023]], "relaxed_in": "r²SCAN", "starting_structure": "a calculated one from the Alexandria database"}, "values": {"magnetic_order": "ferromagnetic", "kind_of_order_is_decided_in_this_method": false, "net_moment_μB_per_formula_unit": 2.91, "magnetisation_T": 0.26, "site_moments_μB": {"Y": -0.04, "Cr": 2.84}, "spin_polarisation_at_fermi_level_percent": -17, "list_of_orders": [{"order": "parallel spins", "energy_meV_per_magnetic_atom": 0}, {"order": "spins opposed in none of the Cr–Cr pairs at 4.29 Å and all at 6.98 Å", "energy_meV_per_magnetic_atom": 3.2}, {"order": "spins opposed in 1/4 of the Cr–Cr pairs at 4.29 Å and none at 6.98 Å", "energy_meV_per_magnetic_atom": 76}, {"order": "spins opposed in half of the Cr–Cr pairs at 4.29 Å and none at 6.98 Å", "energy_meV_per_magnetic_atom": 173}, {"order": "spins opposed in all of the Cr–Cr pairs at 4.29 Å and none at 6.98 Å", "energy_meV_per_magnetic_atom": 326}]}, "ground_state": {"method": "r²SCAN", "program": "dft", "energy_above_hull_meV_per_atom": 54}, "notes_on_the_results": {"notes": ["By their coarse meshes of k-points, the list's energies can be several meV off.", "The polarisation is averaged over about 0.1 eV, and is negative since it favours the minority spin.", "The magnetic order is undecided, since the lowest states are too close to rank with confidence. One of them has opposed spins and no net moment, and the values are for another.", "This is the lowest state found from eight collinear starts. The list's distances and energies, per Cr, are from rougher runs with fewer k-points, on the structure relaxed from parallel spins. With the two compared states relaxed and with the full k-points, the best other state lies 2.7 meV per Cr higher. The list leaves out further states, from +220 up."]}}